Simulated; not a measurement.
{"formula": "Ca2MgAl2Si3O12", "space_group": "P1", "property": "Seebeck coefficient against doping and temperature", "of": {"carriers": "holes"}, "method": {"name": "Boltzmann equation at a constant relaxation time, on HSE06's bands with spin–orbit coupling, as our own script fitted them to its levels and r²SCAN's", "program": "The DFT code and BoltzTraP2 26.3.1", "known_error": "In our only tests with gaps over 1 eV in r²SCAN, on three oxides and TiCoSb, whose gaps reach 2.2 eV, it fell short of all 14 measured coefficients, typically by a third."}, "notes": ["BoltzTraP2 interpolated the bands from 243 k-points that symmetry leaves distinct, and misses further points near the edges by about 1 meV.", "Each mass is that of one parabolic band with as many holes and the same conductivity or Seebeck coefficient.", "The values without an axis are for grains of all orientations side by side. In so low a symmetry the axes are the conductivity's principal ones, which are found anew at each doping and temperature.", "While one sign of carrier conducts, the coefficient depends on how the relaxation time changes with energy, and not on its length. The second set of values has scattering in proportion to the density of states, which in doped crystals missed measurements by more, nearly always falling short, and sometimes had the wrong sign.", "Doping only moves the Fermi level in the static crystal's bands, which is crude at 10²¹ per cm³. Phonon drag and polarons are left out, and whether the crystal can be so doped or so heated isn't calculated.", "The remaining notes are on the crystal's structure and ground state.", "The gap in r²SCAN is typically 20 to 30% too narrow, by our tests."], "caution": "Some of these results are doubtful; see the notes after them.", "structure": {"cell": {"a": 5.287, "b": 6.507, "c": 6.523, "alpha": 84.25, "beta": 78.28, "gamma": 77.63}, "sites": [["Ca", "1a", 0, 0, 0], ["Ca", "1a", 0.4962, 0.3882, 0.6091], ["Mg", "1a", 0.9878, 0.6062, 0.4006], ["Al", "1a", 0.4906, 0.7883, 0.2228], ["Al", "1a", 0.5245, 0.8859, 0.6958], ["Si", "1a", 0.0259, 0.0805, 0.5061], ["Si", "1a", 0.4719, 0.3141, 0.1176], ["Si", "1a", 0.966, 0.505, 0.9318], ["O", "1a", 0.0525, 0.5889, 0.6972], ["O", "1a", 0.1278, 0.8957, 0.338], ["O", "1a", 0.2364, 0.3334, 0.98], ["O", "1a", 0.2495, 0.0851, 0.6456], ["O", "1a", 0.3882, 0.4986, 0.2795], ["O", "1a", 0.4202, 0.8016, 0.954], ["O", "1a", 0.5587, 0.0734, 0.1989], ["O", "1a", 0.5956, 0.7224, 0.4879], ["O", "1a", 0.7389, 0.3598, 0.9456], ["O", "1a", 0.7718, 0.0322, 0.6831], ["O", "1a", 0.8635, 0.676, 0.1088], ["O", "1a", 0.9261, 0.3086, 0.4015]], "relaxed_in": "r²SCAN", "starting_structure": "a calculated one from the Alexandria database"}, "values": {"net_doping_per_cm3": [1e+18, 1e+19, 1e+20, 1e+21], "seebeck_coefficient_microvolt_per_K": {"300 K": [806, 608, 409, 208], "600 K": [842, 644, 446, 245], "900 K": [867, 669, 470, 271]}, "seebeck_coefficient_with_scattering_by_density_of_states_microvolt_per_K": {"300 K": [818, 620, 422, 230], "600 K": [869, 671, 472, 273], "900 K": [887, 688, 490, 290]}, "seebeck_coefficient_by_axis_microvolt_per_K": {"best conducting": {"300 K": [802, 603, 404, 203], "600 K": [831, 632, 434, 233], "900 K": [856, 658, 460, 260]}, "second": {"300 K": [812, 613, 415, 214], "600 K": [849, 651, 452, 252], "900 K": [871, 672, 474, 274]}, "third": {"300 K": [819, 621, 422, 223], "600 K": [878, 680, 481, 283], "900 K": [896, 698, 499, 299]}}, "conductivity_over_relaxation_time_1e18_per_ohm_m_s": {"300 K": [0.0024, 0.024, 0.23, 2.2], "600 K": [0.0017, 0.017, 0.17, 1.6], "900 K": [0.0014, 0.014, 0.14, 1.4]}, "conductivity_over_relaxation_time_by_axis_1e18_per_ohm_m_s": {"best conducting": {"300 K": [0.0046, 0.046, 0.45, 4.3], "600 K": [0.0031, 0.031, 0.31, 3.0], "900 K": [0.0025, 0.025, 0.24, 2.4]}, "second": {"300 K": [0.0016, 0.016, 0.16, 1.5], "600 K": [0.0013, 0.013, 0.13, 1.2], "900 K": [0.0011, 0.011, 0.11, 1.0]}, "third": {"300 K": [0.00087, 0.0087, 0.087, 0.83], "600 K": [0.00078, 0.0078, 0.078, 0.77], "900 K": [0.00076, 0.0076, 0.076, 0.75]}}, "fermi_level_below_the_valence_band_top_eV": {"300 K": [-0.2, -0.14, -0.08, -0.01], "600 K": [-0.43, -0.31, -0.19, -0.07], "900 K": [-0.67, -0.49, -0.32, -0.13]}, "conductivity_mass_in_electron_masses": {"300 K": [12, 12, 12, 13], "600 K": [16, 16, 16, 17], "900 K": [20, 20, 20, 20]}, "seebeck_mass_in_electron_masses": {"300 K": [11, 11, 11, 10], "600 K": [7.5, 7.5, 7.4, 7.0], "900 K": [6.0, 6.0, 6.0, 5.8]}, "highest_power_factor_over_relaxation_time_1e10_W_per_m_K2_s": {"300 K": 9.6, "600 K": 9.9, "900 K": 10}, "doping_at_that_power_factor_per_cm3": {"300 K": 1e+21, "600 K": 1e+21, "900 K": 1e+21}, "seebeck_coefficient_at_that_power_factor_microvolt_per_K": {"300 K": 208, "600 K": 245, "900 K": 271}, "gap_of_these_bands_eV": 6.9}, "ground_state": {"method": "r²SCAN", "program": "dft", "energy_above_hull_meV_per_atom": 15, "magnetic_order": "none"}, "notes_on_the_results": {"notes": ["The holes are so heavy that they may hop rather than move in bands, which the calculation assumes.", "The bands are r²SCAN's, corrected by a fit to HSE06's own levels at 44 k-points. Near the edges the fit misses a point that is left out of it by about 1 meV, on average.", "The bands have a gap of 6.90 eV, against a gap of 5.86 eV in r²SCAN with spin–orbit coupling.", "Within 0.3 eV of their top, the valence bands have maxima at a point near k = (0.14, −0.22, 0.13) (2 valleys), at a point near k = (0.04, 0.18, −0.33) (2 valleys, 0.07 eV lower) and at the zone-boundary point k = (0, 0.5, 0) (one valley, 0.26 eV lower). Here k is in the reciprocal axes of the conventional cell. Valleys with a barrier of under 15 meV between them count as one.", "The highest power factor is sought among the dopings of 10¹⁷ to 10²¹ per cm³ that give the coefficient the carriers' own sign, and leave the Fermi level within 0.5 eV of the gap. At 300, 600 and 900 K it is still rising at one of those limits.", "The remaining notes are on the crystal's structure and ground state.", "Another structure of this formula, one from the Materials Project in space group P-1, lies 10 meV per atom below the crystal."]}, "run_times": {"this_property": ["r²SCAN+SOC single point with band energies, 5 runs (20 atoms, 45 k-points): from 12 s (bands at 14 k-points) to 34 s (bands at 111 k-points) on 16 vCPUs (AMD EPYC), summing to 1.8 min.", "Gaussian-process model of a hybrid's correction to the bands, 3 runs: 2 s each on 4 vCPUs (Intel Xeon), summing to 6 s.", "HSE06+SOC single point with band energies, 2 runs (20 atoms, 24 k-points, light settings): 3.2 min (bands at 18 k-points) and 3.3 min (bands at 12 k-points) on 16 vCPUs (Intel Xeon).", "BoltzTraP2, band interpolation and Boltzmann transport (20 atoms, 22 bands, 243 irreducible k-points): 9 s on 4 vCPUs (Intel Xeon).", "BoltzTraP2, band interpolation and search for valleys (20 atoms, 22 bands, 243 irreducible k-points): 4 s on 4 vCPUs (Intel Xeon).", "Together these used 2.3 vCPU-hours."]}}